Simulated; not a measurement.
{"formula": "Sc3Co2IrSn3", "space_group": "P-62m", "property": "electric field gradients and quadrupole couplings", "method": {"name": "r²SCAN", "program": "dft", "known_error": "These runs use the DFT code's usual PAW data, as the ground state did."}, "notes": ["The gradients are for atoms at rest. Vzz is the tensor's principal value of largest size. A coupling is the size of eQVzz/h, for the isotope's tabulated quadrupole moment Q (Stone, IAEA, INDC(NDS)-0833, 2021).", "Spin–orbit coupling is left out, which can move the gradients at and beside Ir and Sn. In our tests it moved some heavy elements' by next to nothing, and Bi's in Bi₂Se₃ by over half.", "The remaining notes are on the crystal's structure and ground state.", "r²SCAN puts the magnetic metals Cr, Fe and Co too low in energy beside many of their compounds, so one that has been made can seem unstable, most of all where that element is among its competing phases.", "r²SCAN can give a metal moments that are too large, or that the real one lacks, and can choose the wrong order."], "caution": "Some of these results are doubtful; see the notes after them.", "values": {"sites": {"Sc": {"Vzz_1e21_V_per_m2": -0.55, "asymmetry": 0.37, "isotope": "45Sc", "quadrupole_coupling_size_MHz": 2.9, "highest_NQR_line_MHz": 0.614}, "Co": {"Vzz_1e21_V_per_m2": 4.9, "asymmetry": 0.8, "isotope": "59Co", "quadrupole_coupling_size_MHz": 49.7, "highest_NQR_line_MHz": 9.93}, "Ir": {"Vzz_1e21_V_per_m2": 28.4, "asymmetry": 0.05, "Vzz_axis": "along c", "isotope": "191Ir", "quadrupole_coupling_size_MHz": 560, "highest_NQR_line_MHz": 280}, "Sn": {"Vzz_1e21_V_per_m2": 12.5, "asymmetry": 0.47}}}, "structure": {"cell": {"a": 7.327, "c": 3.571}, "sites": [["Sc", "3f", 0.3896, 0, 0], ["Co", "2d", "1/3", "2/3", 0.5], ["Ir", "1a", 0, 0, 0], ["Sn", "3g", 0.7205, 0, 0.5]], "relaxed_in": "r²SCAN", "starting_structure": "a calculated one from the Open Quantum Materials Database"}, "ground_state": {"method": "r²SCAN", "program": "dft", "energy_above_hull_meV_per_atom": 72, "magnetic_order": "antiferromagnetic"}, "notes_on_the_results": {"notes": ["By Löwdin's projections in the DFT code, Ir's d orbitals hold 8.20 electrons, and dxy + dx²−y² − (dxz + dyz)/2 − dz² is +0.05, with z along the axis of Vzz. These counts move charge from anions to cations, so they compare only between sites with like neighbours, and to about 0.03 electron. A positive imbalance makes Vzz more positive, but uneven p orbitals, which aren't counted, often outweigh it.", "The gradient at Ir is less sure than the known error says.", "At Sc, Co and Sn, a coarser mesh of k-points may change the gradient by up to a quarter, or by 0.04 × 10²¹ V/m² where it is small.", "The gradients are those of the magnetic state, whose order, uneven filling of the orbitals or slight distortion can give a site a gradient or an asymmetry that the structure's symmetry forbids. Where it makes a site's atoms differ, the largest is given. Vzz runs from −0.55 to −0.48 at Sc. An NQR line leaves out the hyperfine field of that order, which would split it.", "The remaining notes are on the crystal's structure and ground state.", "In its magnetic order, a distortion strains the crystal by up to 0.9% and shifts atoms by up to 0.06 Å, which is averaged out in the structure that is given."]}, "run_times": {"this_property": ["r²SCAN single point with electric field gradients (18 atoms, 560 k-points, spin-polarised): 2.1 min on 16 vCPUs (Intel Xeon).", "r²SCAN single point with electric field gradients on a coarser k-mesh as a check (18 atoms, 270 k-points, spin-polarised): 86 s on 16 vCPUs (Intel Xeon).", "r²SCAN single point (18 atoms, 336 k-points, spin-polarised): 3.9 min on 16 vCPUs (Intel Xeon).", "Together these used 2.0 vCPU-hours."]}}